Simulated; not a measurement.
{"formula": "ScCo2IrB", "space_group": "P4/mmm", "property": "magnetic moments under pressure", "method": {"name": "r²SCAN, from cells of slightly less and more volume with the shape and atoms relaxed, at 0 K", "program": "dft", "known_error": "In our tests of r²SCAN on three strongly magnetic metals, the net moment's fall with pressure was within 12% of the measured one in two of them, but three times too small in YFe₂, and in 29 crystals whose d ln m/d ln V was 1 or more, another meta-GGA found no magnetic order in half, and typically differed by a factor of two in the rest."}, "notes": ["The values leave out spin–orbit coupling.", "The remaining notes are on the crystal's structure and ground state.", "r²SCAN puts the magnetic metals Cr, Fe and Co too low in energy beside many of their compounds, so one that has been made can seem unstable, most of all where that element is among its competing phases.", "r²SCAN can give a metal moments that are too large, or that the real one lacks, and can choose the wrong order."], "structure": {"cell": {"a": 3.926, "c": 4.059}, "sites": [["Sc", "1a", 0, 0, 0], ["Co", "2e", 0, 0.5, 0.5], ["Ir", "1c", 0.5, 0.5, 0], ["B", "1d", 0.5, 0.5, 0.5]], "relaxed_in": "r²SCAN", "starting_structure": "a calculated one from the Alexandria database"}, "values": {"log_moment_slope_with_log_volume": 2.77, "hydrostatic_bulk_modulus_GPa": 172}, "ground_state": {"method": "r²SCAN", "program": "dft", "energy_above_hull_meV_per_atom": 111, "magnetic_order": "antiferromagnetic"}, "notes_on_the_results": {"notes": ["With 2% less and more volume (steps of 0.02 in ln V), and the shape and atoms relaxed, in the same magnetic order, the pressure changes by +3.60 and −3.30 GPa, which is a bulk modulus of 172 GPa. Each 1% of volume changes a by 0.36% and c by 0.28%.", "The integral of the spin density's size, which is 0.62 μB per atom, changes by −5.73% when squeezed and by +5.36% when stretched, so d ln m/d ln V is 2.77."]}, "run_times": {"this_property": ["r²SCAN relaxation in a fixed cell, 5 runs (10 atoms, 726 k-points, spin-polarised, 1 step): 18 to 28 s each on 16 vCPUs (Intel Xeon), summing to 1.8 min."]}}